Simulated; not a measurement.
{"formula": "TlAg2AlF6", "space_group": "R-3", "property": "effective masses", "method": {"name": "r²SCAN without spin–orbit coupling or phonons, as the bare bands' conductivity masses, averaged over each edge's carriers at 300 K", "program": "The DFT code and BoltzTraP2 26.3.1", "known_error": "We have no test on bands as narrow as its holes', whose masses depend strongly on the functional, and whose real carriers often hop as small polarons, while in our tests the electrons' masses of 12 semiconductors were 8% off HSE06's."}, "notes": ["A carrier's mass is the harmonic mean over directions.", "The distance to the next band is the least at one k-point, among the states within 0.1 eV of the edge.", "Spin–orbit coupling on its heavy atoms can change the masses markedly.", "Coordinates of k are in the reciprocal axes of the conventional cell.", "The remaining notes are on the crystal's structure and ground state.", "r²SCAN puts Cu's and Ag's filled d levels too high, so such a compound's gap is typically 1 to 2 eV too narrow, and can close.", "With spin–orbit coupling a gap in r²SCAN is usually too narrow, so it needn't be nearer the real one than the gap without."], "values": {"electron_mass_mₑ": 0.73, "electron_masses_by_direction_mₑ": {"in the ab plane": 0.8, "along c": 0.63}, "electron_density_of_states_mass_mₑ": 0.72, "effective_density_of_conduction_states_at_300_K_per_cm3": 1.5e+19, "conduction_bottom_at": "zone-boundary point k = (0, 0, 1.5)", "distance_to_the_next_conduction_band_eV": 2.18, "hole_mass_mₑ": 5.7, "hole_masses_by_direction_mₑ": {"in the ab plane": 11, "along c": 2.9}, "hole_density_of_states_mass_mₑ": 7.4, "effective_density_of_valence_states_at_300_K_per_cm3": 5.1e+20, "valence_top_at": "zone-boundary point k = (0, 0, 1.5)", "distance_to_the_next_valence_band_eV": 0.0}, "structure": {"cell": {"a": 6.129, "c": 13.572}, "sites": [["Tl", "3a", 0, 0, 0], ["Ag", "6c", 0, 0, 0.2551], ["Al", "3b", 0, 0, 0.5], ["F", "18f", 0.0113, 0.247, 0.423]], "relaxed_in": "r²SCAN", "starting_structure": "a calculated one from the Alexandria database"}, "ground_state": {"method": "r²SCAN", "program": "dft", "energy_above_hull_meV_per_atom": 27, "magnetic_order": "none"}, "run_times": {"this_property": ["r²SCAN single point with band energies, 2 runs (10 atoms, 4×4×4 k-mesh): 9 s (bands at 6 k-points) and 12 s (bands at 60 k-points) on 4 vCPUs (Intel Xeon).", "r²SCAN single point with band energies, 4 runs (10 atoms, 4×4×4 k-mesh): from 7 s (bands at 173 k-points) to 10 s (bands at 320 k-points) on 16 vCPUs (Intel Xeon), summing to 35 s.", "BoltzTraP2, band interpolation and Boltzmann transport (10 atoms, 6 bands, 490 irreducible k-points): 26 s on 4 vCPUs (AMD EPYC).", "Together these used 12 vCPU-minutes."]}}